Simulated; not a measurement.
{"formula": "YSi", "space_group": "Cmcm", "property": "relaxed structure and ground state", "method": {"name": "revPBE", "program": "dft", "in_general": "The crystal is relaxed with density functional theory in a plane-wave PAW code, using revPBE, a GGA functional, with spin. DFT starts from a learned potential's guess (PET-MAD or PET-OMat) where that lies near the starting structure, and from the starting structure too where the guess goes far. A few collinear magnetic orders are tried wherever a moment survives, and the relaxation keeps the starting symmetry unless such an order lowers it. All this is at 0 K, for perfectly ordered crystals, without zero-point energy, spin–orbit coupling, a Hubbard U or long-range dispersion forces."}, "structure": {"cell": {"a": 4.304, "b": 10.618, "c": 3.859}, "sites": [["Y", "4c", 0, 0.1403, 0.25], ["Si", "4c", 0, 0.4239, 0.25]], "relaxed_in": "revPBE", "starting_structure": "a calculated one from the Materials Project", "before_relaxation": {"space_group": "Cmcm", "cell": {"a": 4.287, "b": 10.568, "c": 3.834}, "sites": [["Y", "4c", 0, 0.1406, 0.25], ["Si", "4c", 0, 0.4245, 0.25]]}}, "values": {"volume_Å3_per_atom": 22.04, "density_g_per_cm3": 4.41, "formation_energy_eV_per_atom": -0.839, "band_gap_eV": 0.0, "magnetic_order": "none"}, "notes_on_the_results": {"notes": ["Relaxed YSi: space group Cmcm, 4 atoms in the primitive cell, 22.04 Å³ per atom, 4.41 g/cm³", "Neighbours: Y has 7 Si (4 at 2.97, 1 at 3.01 and 2 at 3.15 Å) and 6 Y (2 at 3.55 and 4 at 3.71 Å). Si has 2 Si at 2.52 Å (100° apart) and 7 Y (4 at 2.97, 1 at 3.01 and 2 at 3.15 Å).", "Formation energy: −0.839 eV per atom, from hcp Y (space group P6_3/mmc) and Si (space group Fd-3m).", "Magnetism: no moments. No lower state came from starting with parallel or opposed spins.", "Band gap (revPBE): none, so it is a metal. The density of states at the Fermi level, averaged over about 0.1 eV, is 0.53 per eV per atom."]}, "run_times": {"this_calculation": ["revPBE single point, 12 runs: from 3 s (4 atoms, 120 k-points, spin-polarised) to 8 s (8 atoms, 192 k-points, spin-polarised, light settings) on 4 vCPUs, summing to 59 s.", "revPBE relaxation (4 atoms, 448 k-points, 5 steps): 6 s on 4 vCPUs (AMD EPYC).", "revPBE relaxation (4 atoms, 2,496 k-points, 5 steps): 9 s on 16 vCPUs (Intel Xeon).", "revPBE single point with band energies (4 atoms, 480 k-points, bands at 401 k-points): 8 s on 4 vCPUs (Intel Xeon).", "Together these used 7.3 vCPU-minutes."]}}